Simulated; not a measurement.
{"series": "Loss of C5Me5 from M(C5Me5) as a radical, in the gas", "what_changes": "the central atom, M", "about": "These values are gathered from the members' own records, and the series may have further members that aren't given here. A pair of members is compared in the methods that have both. The methods disagree on it if two put it in opposite orders, each by more than any stated margin, and it's otherwise too close to tell if one is within that margin. Signs are counted likewise. A percentage is null where the mean size is within the margin. Agreement between methods doesn't show that they're right.", "quantities": [{"quantity": "the reaction's enthalpy at 298 K, in kJ/mol", "methods_and_checks": [{"for": ["Li(C5Me5)", "Ga(C5Me5)", "In(C5Me5)"], "about": "Single points, in Gaussian bases, on PBE0-D3(BJ) structures, with shared vibrational and spin–orbit terms. CCSD(T) is in a triple-zeta basis, with MP2's correction to quadruple zeta. A member may never have been made. The check that follows covers only the members that are marked as within it. On 36 measured main-group bond enthalpies (nearly all to H, halogens or alkyls, and none of them to Ga or In), ωB97M-V is off by a mean of 10 kJ/mol (3.1%), and passes the marks that were set beforehand."}, {"for": ["Cu(C5Me5)", "Ag(C5Me5)"], "about": "Single points, in Gaussian bases, on PBE0-D3(BJ) structures, with shared vibrational and spin–orbit terms. CCSD(T) is in a triple-zeta basis, with MP2's correction to quadruple zeta. A member may never have been made. The check that follows covers only the members that are marked as within it. On 30 measured transition metals' bond enthalpies (nearly all to F, Cl or methyl, and none of them to Zr or Hf), ωB97M-V is off by a mean of 18 kJ/mol (4.8%), and passes the marks that were set beforehand."}], "members": [{"member": "Li(C5Me5)", "ωB97M-V": 311.0, "PBE0-D3(BJ)": 292.1, "r²SCAN-D4": 281.5, "ωB97M(2)": 307.1, "CCSD(T)": 311.2}, {"member": "Cu(C5Me5)", "note": "ωB97M-V's reaction energy is 36 kJ/mol below CCSD(T)'s 231 (both electronic), so the main value is unsure. The DFT code warned of Cu in CCSD(T) (reference not lowest), so that method's value is less sure.", "ωB97M-V": 189.7, "PBE0-D3(BJ)": 163.1, "r²SCAN-D4": 171.4, "ωB97M(2)": 212.0, "CCSD(T)": 225.5}, {"member": "Ag(C5Me5)", "ωB97M-V": 109.5, "PBE0-D3(BJ)": 101.8, "r²SCAN-D4": 108.9, "ωB97M(2)": 117.7, "CCSD(T)": 128.2}, {"member": "Ga(C5Me5)", "ωB97M-V": 321.9, "PBE0-D3(BJ)": 316.7, "r²SCAN-D4": 314.8, "ωB97M(2)": 339.6, "CCSD(T)": 333.6}, {"member": "In(C5Me5)", "note": "In has a degenerate ground state, whose spin–orbit lowering (about 19 kJ/mol to first order) is treated only roughly, and may be missed in part or wholly. Every method shares that error.", "ωB97M-V": 272.1, "PBE0-D3(BJ)": 264.9, "r²SCAN-D4": 262.3, "ωB97M(2)": 289.8, "CCSD(T)": 284.2}], "agreement": {"margin": 4.0, "all methods": {"on_each_member's_sign": {"agree": 5, "disagree": 0}, "on_each_pair's_order": {"agree": 10, "disagree": 0}}, "PBE0-D3(BJ) against ωB97M-V": {"on_each_member's_sign": {"agree": 5, "disagree": 0}, "on_each_pair's_order": {"agree": 10, "disagree": 0}, "mean_difference": -13.1, "mean_absolute_difference_as_percent_of_the_mean_size": 5.4, "mean_absolute_difference_in_changes_between_members_as_percent_of_their_mean_size": 10.0}, "r²SCAN-D4 against ωB97M-V": {"on_each_member's_sign": {"agree": 5, "disagree": 0}, "on_each_pair's_order": {"agree": 10, "disagree": 0}, "mean_difference": -13.1, "mean_absolute_difference_as_percent_of_the_mean_size": 5.4, "mean_absolute_difference_in_changes_between_members_as_percent_of_their_mean_size": 12.6}, "ωB97M(2) against ωB97M-V": {"on_each_member's_sign": {"agree": 5, "disagree": 0}, "on_each_pair's_order": {"agree": 10, "disagree": 0}, "mean_difference": 12.4, "mean_absolute_difference_as_percent_of_the_mean_size": 5.8, "mean_absolute_difference_in_changes_between_members_as_percent_of_their_mean_size": 11.3}, "CCSD(T) against ωB97M-V": {"on_each_member's_sign": {"agree": 5, "disagree": 0}, "on_each_pair's_order": {"agree": 10, "disagree": 0}, "mean_difference": 15.7, "mean_absolute_difference_as_percent_of_the_mean_size": 6.5, "mean_absolute_difference_in_changes_between_members_as_percent_of_their_mean_size": 14.3}}}]}